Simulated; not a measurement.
{"subject": "Segregation of Cu as an interstitial, at charge +1, to the Σ5 (310)[001] symmetric tilt boundary of Si (diamond)", "series": ["Guests as interstitials at the Σ5 (310)[001] symmetric tilt boundary of Si (diamond), in which the guest or its charge changes", "Cu as an interstitial, at charge +1, at the grain boundaries of Si (diamond), in which the boundary changes"], "method": "Plane-wave PAW r²SCAN, at a cutoff of 450 eV, with no spin–orbit coupling, zero-point energy or entropy. The periodic cell has 144 sites and one guest for every 0.94 nm² of the boundary, 10.2 Å from its images. Its size is fixed, and its second boundary is 15.6 Å away. The learned potential PET-MAD proposed forms at the boundary from 99 starts, and another from 236 more. r²SCAN relaxed 28 of those forms, mostly the likeliest to be lowest, and then 9 distortions of its lowest. The perfect crystal, in a cell of 216 sites, was searched likewise. Throughout, the perfect crystal included, the guest is an added atom. It may prefer another sort of site, which isn't compared here. A guest beside a vacancy wasn't tried, and a large one may lie lower there. Relaxations ran to 0.015 eV/Å, looser than the program's default, on 6 k-points with a Gaussian smearing of 0.01 eV. Each energy is a single point, with a search for lower electronic states, extrapolated to no smearing. The other cells' meshes are about as dense. The other methods are such single points on r²SCAN's lowest structures, scaled to their own volume of Si: HSE06 (360 eV, lengths × 0.999), DD-PBE0 (360 eV, lengths × 1.0024) and PBEsol (360 eV, lengths × 0.9978). DD-PBE0 is the dielectric-dependent hybrid, with 8.5% of exact exchange, from r²SCAN's ε∞ of the crystal. The hybrids' search is the program's lighter one, without its test of stability. The cell's charge is fixed, on a uniform background. No energy or level is corrected for its images, whose effect only partly cancels between sites, and the boundary has no space charge of its own. Levels are one-electron energies, averaged over the k-points and counted from the perfect crystal's valence edge in the same method. Up to four near the gap are listed, if they lie in it or have a fifth of their weight near the guest. Neighbours are an element's atoms up to 1.25 times as far as its nearest. A segregation energy is a form's energy less that of the guest's lowest form in the perfect crystal, so a negative one means that the boundary binds it. For that, the perfect crystal's form was copied to places in the middle of a grain of the same cell and relaxed there, and their mean is the zero. The other methods take one copy, and are corrected by how far that lies from the mean in r²SCAN. Whether the guest would dissolve or precipitate isn't tested.", "known_errors": "In our tests on 11 cases in semiconductors, twice the area moved the lowest segregation energy by 0.02 eV on average (5% of the mean size, and at most 0.15 eV). Harder searches on other potentials found a form over 0.05 eV lower, in the bulk or at the boundary, in none of 20 random cases.", "lab_check": "Too few measurements could be compared to pass or fail our segregation energies in semiconductors. The mean error of r²SCAN was 0.62 eV for 3 enthalpies in polycrystalline Si (52% of their size, with all of ours too weakly bound). The median of three of our higher-energy boundaries stood for a polycrystal.", "clean_boundary": {"method": "r²SCAN", "crystal": "diamond", "sigma": 5, "disorientation_deg": 36.87, "energy_J_m2": 0.403, "excess_volume_A": 0.14, "work_of_separation_J_m2": 2.89, "roomiest_hole_radius_A": 2.53, "roomiest_hole_radius_in_the_bulk_A": 2.36, "repeat_in_coincidence_cells": 1, "found_by": "A search of 964 trials on interatomic potentials, ranked by the learned PET-MAD, varied the grains' slide, the boundary's number of atoms and its repeat, at the crystal's composition. r²SCAN relaxed the lowest candidates, and this is the lowest of those that ended soundly, or the simplest that ties with it."}, "gap_of_the_perfect_crystal_eV": {"r²SCAN": 0.77, "HSE06": 1.14, "DD-PBE0": 0.99, "PBEsol": 0.47}, "in_the_perfect_crystal": [{"form": "interstitial", "r²SCAN": {"nearest_site_of_the_clean_cell_A": 2.36, "guest_to_neighbours_A": {"Si": [2.43, 2.43, 2.43, 2.43, 2.74, 2.74, 2.74, 2.74, 2.74, 2.74]}, "guest_Voronoi_volume_A3": 15.2, "largest_move_of_the_host_A": 0.07, "guest_Bader_charge_e": 0.21, "levels": [{"eV": 0.75, "filling": 0.0, "share_on_the_guest": 0.09, "share_within_3.2_A": 0.26}]}}], "in_a_grains_middle": [{"form": "interstitial", "r²SCAN": {"nearest_site_of_the_clean_cell_A": 2.35, "guest_to_neighbours_A": {"Si": [2.42, 2.42, 2.43, 2.43, 2.7, 2.7, 2.7, 2.76, 2.76, 2.78]}, "guest_Voronoi_volume_A3": 15.1, "largest_move_of_the_host_A": 0.07, "guest_Bader_charge_e": 0.2, "levels": [{"eV": 0.64, "filling": 0.0, "share_on_the_guest": 0.11, "share_within_3.2_A": 0.34}, {"eV": 0.98, "filling": 0.0, "share_on_the_guest": 0.02, "share_within_3.2_A": 0.2}], "copies_from_their_mean_eV": [-0.02, 0.0, 0.0, 0.0, 0.01, 0.01]}, "HSE06": {"levels": [{"eV": 1.04, "filling": 0.0, "share_on_the_guest": 0.1, "share_within_3.2_A": 0.32}, {"eV": 1.34, "filling": 0.0, "share_on_the_guest": 0.02, "share_within_3.2_A": 0.21}]}}], "at_the_boundary": [{"form": "interstitial, 1.0 Å from the plane", "such_places_per_nm2": 4.27, "r²SCAN": {"nearest_site_of_the_clean_cell_A": 2.35, "guest_to_neighbours_A": {"Si": [2.43, 2.45, 2.46, 2.49, 2.55, 2.71, 2.81, 2.87, 2.95]}, "guest_Voronoi_volume_A3": 16.9, "largest_move_of_the_host_A": 0.09, "guest_Bader_charge_e": 0.16, "levels": [{"eV": 0.65, "filling": 0.0, "share_on_the_guest": 0.11, "share_within_3.2_A": 0.33}, {"eV": 0.96, "filling": 0.0, "share_on_the_guest": 0.03, "share_within_3.2_A": 0.2}], "segregation_energy_eV": -0.39}, "HSE06": {"levels": [{"eV": 1.03, "filling": 0.0, "share_on_the_guest": 0.1, "share_within_3.2_A": 0.32}, {"eV": 1.32, "filling": 0.0, "share_on_the_guest": 0.03, "share_within_3.2_A": 0.2}]}}, {"form": "interstitial, 1.1 Å from the plane", "such_places_per_nm2": 4.27, "r²SCAN": {"nearest_site_of_the_clean_cell_A": 2.22, "guest_to_neighbours_A": {"Si": [2.34, 2.35, 2.37, 2.37, 2.4, 2.48]}, "guest_Voronoi_volume_A3": 17.5, "largest_move_of_the_host_A": 0.13, "guest_Bader_charge_e": -0.02, "levels": [{"eV": 0.78, "filling": 0.0, "share_on_the_guest": 0.07, "share_within_3.2_A": 0.21}], "segregation_energy_eV": -0.36}}, {"form": "interstitial, 2.8 Å from the plane", "such_places_per_nm2": 4.27, "r²SCAN": {"nearest_site_of_the_clean_cell_A": 2.21, "guest_to_neighbours_A": {"Si": [2.33, 2.35, 2.36, 2.4, 2.44, 2.58]}, "guest_Voronoi_volume_A3": 17.1, "largest_move_of_the_host_A": 0.13, "guest_Bader_charge_e": 0.01, "levels": [{"eV": 0.75, "filling": 0.0, "share_on_the_guest": 0.09, "share_within_3.2_A": 0.24}], "segregation_energy_eV": -0.32}}, {"form": "interstitial, 1.5 Å from the plane", "such_places_per_nm2": 4.27, "r²SCAN": {"nearest_site_of_the_clean_cell_A": 2.18, "guest_to_neighbours_A": {"Si": [2.33, 2.38, 2.48, 2.57, 2.67, 2.72]}, "guest_Voronoi_volume_A3": 18.2, "largest_move_of_the_host_A": 0.16, "guest_Bader_charge_e": 0.13, "levels": [{"eV": 0.66, "filling": 0.0, "share_on_the_guest": 0.11, "share_within_3.2_A": 0.32}, {"eV": 0.89, "filling": 0.0, "share_on_the_guest": 0.06, "share_within_3.2_A": 0.27}], "segregation_energy_eV": -0.29}}, {"form": "interstitial, 0.5 Å from the plane", "such_places_per_nm2": 4.27, "r²SCAN": {"nearest_site_of_the_clean_cell_A": 2.35, "guest_to_neighbours_A": {"Si": [2.4, 2.41, 2.54, 2.54, 2.62, 2.65, 2.75, 2.86]}, "guest_Voronoi_volume_A3": 17.3, "largest_move_of_the_host_A": 0.07, "guest_Bader_charge_e": 0.17, "levels": [{"eV": 0.55, "filling": 0.0, "share_on_the_guest": 0.12, "share_within_3.2_A": 0.38}, {"eV": 0.93, "filling": 0.0, "share_on_the_guest": 0.04, "share_within_3.2_A": 0.22}], "segregation_energy_eV": -0.21}}, {"form": "interstitial, 4.4 Å from the plane", "such_places_per_nm2": 4.27, "r²SCAN": {"nearest_site_of_the_clean_cell_A": 2.29, "guest_to_neighbours_A": {"Si": [2.39, 2.42, 2.43, 2.44, 2.66, 2.67, 2.69, 2.71, 2.8, 2.9]}, "guest_Voronoi_volume_A3": 15.0, "largest_move_of_the_host_A": 0.1, "guest_Bader_charge_e": 0.18, "levels": [{"eV": 0.73, "filling": 0.0, "share_on_the_guest": 0.1, "share_within_3.2_A": 0.32}], "segregation_energy_eV": -0.08}}], "lowest_form": {"segregation_energy_eV": {"r²SCAN": -0.39, "HSE06": -0.38, "DD-PBE0": -0.38, "PBEsol": -0.36}, "agreement": "The methods agree on the sign. In r²SCAN, HSE06, DD-PBE0 and PBEsol the boundary binds the guest. They span 0.03 eV, or 8% of the largest."}, "structure": {"about": "The lowest form at the boundary, relaxed in r²SCAN, in Å, from the guest outwards. The boundary is normal to z.", "cell": [[5.444, 8.608, 0.0], [-5.444, 8.608, 0.0], [0.0, 0.0, 31.271]], "atoms": "Cu 0.00 0.00 0.00; Si 1.11 -2.05 0.68; Si -0.33 2.27 0.86; Si -1.63 0.49 1.77; Si 1.50 1.86 -0.69; Si 2.54 -0.22 -0.06; Si -1.70 -0.88 -1.92; Si -0.26 -1.27 2.49; Si 0.08 -2.49 -1.42; Si -2.95 -0.20 -0.03; Si 0.47 2.35 -2.76; Si -0.83 0.56 -3.62; Si -2.15 3.39 -0.15; Si 1.86 -2.06 -2.94; Si 1.03 3.16 2.55; Si 3.86 0.49 1.72; Si 3.69 -0.91 -1.97; Si 1.09 -0.34 4.19; Si 2.43 1.41 3.35; Si -3.95 1.84 -0.66; Si -0.96 4.12 -2.03; Si -1.68 -2.96 3.30; Si 0.53 -1.11 -4.62; Si 2.42 -3.81 1.57; Si -3.04 1.43 3.40; Si -3.58 -2.04 -2.91; Si -0.97 -4.52 -2.03; Si 2.38 4.83 1.53; Si -2.12 -5.22 -0.11; Si 1.81 3.08 -4.56; Si -2.31 -3.79 -3.78; Si -1.66 2.25 5.12; Si -0.32 3.97 4.27; Si 4.61 0.55 -3.61; Si -0.29 0.51 5.91; Si -2.23 1.37 -5.37; Si 2.44 -2.06 5.06; Si -4.37 -0.35 4.21; Si 1.01 -5.43 2.56; Si -0.87 -2.87 -5.41; Si -3.00 -2.06 5.06; Si -0.33 -4.62 4.27; Si 0.05 6.16 -1.42; Si 3.22 1.38 -5.37; Si -0.29 -6.38 0.86; Si -2.31 4.80 -3.79; Si 1.88 -0.30 -6.33; Si 3.77 2.24 5.10; Si 1.08 6.62 0.67; Si -1.65 5.65 3.31; Si 0.47 -6.28 -2.74; Si -1.65 -1.19 6.80; Si 1.06 -3.75 5.95; Si -3.56 -0.31 -6.33; Si 1.81 -5.55 -4.56; Si 0.47 3.99 -6.26; Si -0.89 2.26 -7.12; Si 1.06 4.85 5.95; Si -0.25 7.35 2.48; Si -2.22 -2.05 -7.16; Si 0.47 -4.63 -6.26; Si 1.06 1.36 7.64; Si 2.41 3.11 6.80; Si 3.80 -1.19 6.80; Si -0.86 5.74 -5.41; Si 0.50 0.57 -8.01; Si -3.04 3.12 6.81; Si 3.23 -2.04 -7.15; Si -0.29 -2.90 7.68; Si 0.54 7.51 -4.60; Si 2.44 -0.33 8.54; Si -4.39 1.37 7.65; Si -0.85 -1.18 -8.86; Si 1.85 -3.77 -7.97; Si -3.00 -0.33 8.54; Si -4.95 0.57 -8.01; Si 1.85 4.83 -7.98; Si -1.67 3.99 8.51; Si -0.29 5.71 7.68; Si -0.89 -6.34 -7.12; Si -0.33 2.24 9.32; Si -2.24 3.13 -8.86; Si 1.09 -2.04 9.40; Si -1.67 -4.63 8.50; Si 3.20 3.13 -8.86; Si 1.84 1.42 -9.74; Si -0.30 -8.10 5.92; Si 4.60 -1.18 -8.86; Si 0.50 -2.92 -9.70; Si -1.66 0.57 10.29; Si -3.60 1.42 -9.74; Si -2.22 -0.31 -10.56; Si 3.78 0.57 10.29; Si 3.22 -0.31 -10.56; Si -0.25 -1.12 11.10; Si 2.43 -3.80 10.25; Si 0.49 5.69 -9.70; Si -0.33 -6.37 9.33; Si -3.02 -3.80 10.24; Si -0.89 3.99 -10.60; Si 1.03 3.04 11.04; Si 1.09 6.56 9.40; Si -0.89 -4.62 -10.60; Si 0.47 2.27 -11.46; Si 1.88 -2.05 -11.38; Si -3.56 -2.05 -11.38; Si -1.57 -2.87 11.87; Si -0.87 0.51 -12.30; Si 2.39 1.39 12.05; Si 1.03 -5.56 11.04; Si -3.05 1.39 12.05; Si 1.08 -0.40 12.92; Si -2.23 -3.72 -12.35; Si 0.47 -6.34 -11.46; Si 4.57 0.51 -12.30; Si 0.52 -1.25 -13.10; Si -1.57 5.74 11.87; Si -0.30 3.99 12.72; Si -0.25 7.48 11.10; Si -2.23 4.88 -12.35; Si -0.30 -4.62 12.72; Si -4.36 -0.40 12.92; Si 1.81 3.19 -13.16; Si 2.51 -2.17 13.62; Si -2.93 -2.17 13.62; Si -2.14 2.84 13.70; Si -2.32 1.44 -13.93; Si 3.13 1.44 -13.92; Si 1.81 -5.42 -13.16; Si 3.31 2.84 13.70; Si -0.83 -2.91 -14.11; Si 1.85 -0.31 -14.78; Si 1.50 -4.22 14.22; Si 1.50 4.39 14.22; Si 0.05 0.09 14.99; Si 0.52 7.36 -13.10; Si -3.59 -0.31 -14.78; Si -0.83 5.70 -14.11; Si 0.47 3.91 -14.97; Si -1.75 -1.46 15.51; Si 0.47 -4.70 -14.97; Si -0.96 2.13 15.59; Si 3.69 -1.46 15.51; Si -0.96 -6.48 15.59; Si 0.05 -8.52 14.99"}, "run_times": ["relaxations with the learned potential PET-MAD, which propose the guest's sites, 2 runs (144 to 216 atoms): 183 to 328 s each on 16 vCPUs (AMD EPYC).", "r²SCAN relaxation, 59 runs (144 to 217 atoms): 67 to 481 s each on 8 vCPUs (AMD EPYC).", "drawing starts for a learned potential, 2 runs (144 to 216 atoms): 4 s each on 4 vCPUs (AMD EPYC).", "relaxations with a learned potential, and not DFT, 2 runs (145 to 217 atoms): 7 to 34 s each on one shared H100.", "r²SCAN single point, with a search for lower electronic states, in the DFT code, 2 runs (216 to 217 atoms): 15 to 22 s each on one H200.", "r²SCAN single point, with a search for lower electronic states, in the DFT code, 13 runs (144 to 145 atoms): 222 to 587 s each on 8 vCPUs (AMD EPYC).", "r²SCAN band edges of the perfect crystal (2 atoms): 3 s on 16 vCPUs (AMD EPYC).", "HSE06 stresses of the perfect crystal, for its lattice, in the DFT code (2 atoms): 7 s on 16 vCPUs (AMD EPYC).", "HSE06 single point, with a search for lower electronic states, in the DFT code, 2 runs (145 atoms): 24 to 27 s each on one H200.", "HSE06 single point, with a search for lower electronic states, in the DFT code (144 atoms): 27 s on one H100.", "HSE06 band edges of the perfect crystal (2 atoms): 5 s on 16 vCPUs (AMD EPYC).", "r²SCAN electronic permittivity of the perfect crystal (2 atoms): 3 s on 16 vCPUs (AMD EPYC).", "DD-PBE0 stresses of the perfect crystal, for its lattice, in the DFT code (2 atoms): 12 s on 16 vCPUs (AMD EPYC).", "DD-PBE0 single point, with a search for lower electronic states, in the DFT code, 3 runs (144 to 145 atoms): 23 to 33 s each on one H200.", "DD-PBE0 band edges of the perfect crystal (2 atoms): 5 s on 16 vCPUs (AMD EPYC).", "PBEsol stresses of the perfect crystal, for its lattice, in the DFT code (2 atoms): 3 s on 16 vCPUs (AMD EPYC).", "PBEsol single point, with a search for lower electronic states, in the DFT code, 3 runs (144 to 145 atoms): 140 to 192 s each on 8 vCPUs (AMD EPYC).", "PBEsol band edges of the perfect crystal (2 atoms): 4 s on 16 vCPUs (AMD EPYC)."]}